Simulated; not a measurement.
{"material": "PtSb on BAs(001)", "family": "metallic compounds on III–V and II–VI semiconductors", "design": {"semiconductor": "BAs", "face": "(001)", "contact": "PtSb"}, "name": "PtSb on BAs(001)", "semiconductor": "BAs", "semiconductor_face": "(001)", "contact": "PtSb", "contact_structure": "relaxed from COD 1538731", "contact_space_group": "P6_3/mmc", "spin": "none, so any magnetic order is left out", "terminating_element": null, "segregated_element": null, "method": "Periodic cells of alternating semiconductor and contact, each with two interfaces and its own orientation of the contact, which takes the strain. The learned potential PET-MAD chose each cell's endings and arrangement. Our DFT code then relaxed all but the semiconductor's middle in r²SCAN (PAW, 480 eV). A barrier joins r²SCAN's Fermi level to the bulk's HSE06 band edges through the electrostatic potential in that middle, with spin–orbit coupling in the valence edge. It and the interface energy are means of the cell's two interfaces. The interface energy is against the bulk semiconductor and the strained contact, whose strain energy is the learned potential's, at the chemical potentials given, which are in the middle of any range that is left free, and against the pure element for any added atoms. That with no reservoir has each cell at the potentials that favour it least, of those that the two crystals allow. A relaxation has settled once its forces are under 0.12 eV/Å and the next step promises under 0.03 eV, or once they are under 0.35 eV/Å and two steps have gained under 0.03 eV.", "check_against_measurements": {"summary": "This method failed its comparison with measurements on such contacts. Against 47 published barriers of cleanly laid contacts on III–V crystals, nearly all pure metals and two on an antimony-covered face, it was 0.30 eV off (root mean square), and 0.19 eV too low on average. The difference between two contacts on one crystal was 0.22 eV off, which is worse than the 0.17 eV of predicting none, though the difference between two semiconductors under one metal did beat that. These compounds, the ordered alloys and interface energies are unchecked. So these values are this method's, and aren't known to be a real contact's.", "properties": {}}, "notes": ["arsenic's chemical potential is against its layers as r²SCAN relaxed them, which lie much further apart than in grey arsenic", "every interface is clean and at 0 K; the search lets the outer 3 to 4 Å of each crystal mix, which for a reactive metal can take up most or all of the contact, as that may be only 11 Å thick", "the search is short and can miss the lowest arrangement, and the barriers have no image lowering or band bending", "the k-mesh is shifted to leave out the zone's centre, so states at a band's very edge aren't sampled; a negative barrier means that the Fermi level lies in the band, and its size is rough", "VASP supplied the band edges' small steps from the k-mesh to the true extrema, and the spin–orbit shift"], "caution": "Some of these results are doubtful; see the notes after them.", "electron_barrier_eV": 1.34, "hole_barrier_eV": 0.42, "hse06_band_gap_eV": 1.76, "interface_energy_J_per_m2": 0.48, "interface_energy_with_no_reservoir_J_per_m2": 0.83, "values_are": "means over the cells", "cells_without_a_result": 0, "barrier_standard_error_eV": 0.1, "barrier_standard_error_is": "from the 0.14 eV by which such a contact's cells usually scatter", "chemical_potentials_against_the_elements_eV": {"B": -0.1, "As": -0.1, "Pt": -0.43, "Sb": -0.43}, "cells": [{"contact_face": "(10-10)", "contact_strains_percent": [3.3, -4.0], "area_angstrom2": 68.7, "formula": "As54B48Pt29Sb24", "electron_barrier_eV": 1.36, "hole_barrier_eV": 0.4, "interface_energy_J_per_m2": 0.63, "rough_electron_barriers_at_the_semiconductors_upper_and_lower_faces_from_the_field_in_its_middle_eV": [1.3, 1.42], "k_mesh": [4, 4, 1], "largest_force_eV_per_angstrom": 0.101, "relaxation_settled": true, "thickest_mixed_layer_angstrom": 0.0, "contact_atoms": 53, "contact_atoms_over_3.6_angstrom_from_the_semiconductors": 38, "structure_from_the_learned_potential": {"lattice_angstrom": [[6.769, 0.0, 0.0], [0.0, 10.154, 0.0], [0.248, 2.721, 37.088]], "species": ["Sb", "Sb", "Sb", "Sb", "Sb", "Sb", "Pt", "Pt", "Pt", "Pt", "Pt", "As", "As", "As", "As", "As", "As", "B", "B", "B", "B", "B", "B", "As", "As", "As", "As", "As", "As", "B", "B", "B", "B", "B", "B", "As", "As", "As", "As", "As", "As", "B", "B", "B", "B", "B", "B", "As", "As", "As", "As", "As", "As", "B", "B", "B", "B", "B", "B", "As", "As", "As", "As", "As", "As", "B", "B", "B", "B", "B", "B", "As", "As", "As", "As", "As", "As", "B", "B", "B", "B", "B", "B", "As", "As", "As", "As", "As", "As", "B", "B", "B", "B", "B", "B", "As", "As", "As", "As", "As", "As", "B", "B", "B", "B", "B", "B", "As", "As", "As", "As", "As", "As", "Pt", "Pt", "Pt", "Pt", "Pt", "Pt", "Sb", "Sb", "Sb", "Sb", "Sb", "Sb", "Pt", "Pt", "Pt", "Pt", "Pt", "Pt", "Sb", "Sb", "Sb", "Sb", "Sb", "Sb", "Pt", "Pt", "Pt", "Pt", "Pt", "Pt", "Sb", "Sb", "Sb", "Sb", "Sb", "Sb", "Pt", "Pt", "Pt", "Pt", "Pt", "Pt"], "cartesian_positions_angstrom": [[6.552, 9.162, -13.098], [4.514, 2.516, -12.961], [2.054, 5.917, -12.93], [2.866, 9.221, -12.045], [5.259, 5.734, -11.881], [1.218, 2.279, -11.865], [0.537, 10.08, -10.736], [3.242, 7.0, -10.697], [3.378, 3.098, -10.58], [0.421, 6.969, -10.6], [6.06, 3.482, -10.655], [3.365, 5.073, -9.079], [6.72, 1.644, -9.024], [0.04, 5.145, -9.031], [3.364, 1.328, -8.942], [0.036, 8.561, -8.889], [3.392, 8.686, -8.877], [5.066, 5.121, -7.859], [1.722, 5.064, -7.824], [1.66, 1.653, -7.789], [5.056, 1.606, -7.776], [5.082, 8.506, -7.733], [1.709, 8.508, -7.692], [5.078, 3.385, -6.661], [1.704, 3.376, -6.631], [5.072, 6.77, -6.603], [1.706, 6.758, -6.594], [5.089, 0.002, -6.509], [1.666, 0.021, -6.51], [3.379, 0.013, -5.349], [3.394, 3.389, -5.42], [3.388, 6.768, -5.388], [-0.004, 0.003, -5.322], [-0.001, 3.379, -5.427], [0.002, 6.762, -5.398], [3.389, 1.71, -4.186], [3.389, 5.074, -4.199], [3.382, 8.46, -4.183], [-0.002, 1.71, -4.181], [-0.002, 5.068, -4.204], [0.001, 8.448, -4.178], [5.077, 8.461, -2.992], [5.077, 1.692, -2.992], [5.077, 5.077, -2.992], [1.692, 8.461, -2.992], [1.692, 1.692, -2.992], [1.692, 5.077, -2.992], [5.077, 0.0, -1.795], [5.077, 3.384, -1.795], [5.077, 6.769, -1.795], [1.692, 0.0, -1.795], [1.692, 3.384, -1.795], [1.692, 6.769, -1.795], [0.0, 6.769, -0.598], [0.0, 0.0, -0.598], [0.0, 3.384, -0.598], [3.384, 6.769, -0.598], [3.384, 0.0, -0.598], [3.384, 3.384, -0.598], [0.0, 8.461, 0.598], [0.0, 1.692, 0.598], [0.0, 5.077, 0.598], [3.384, 8.461, 0.598], [3.384, 1.692, 0.598], [3.384, 5.077, 0.598], [1.692, 5.077, 1.795], [1.692, 8.461, 1.795], [1.692, 1.692, 1.795], [5.077, 5.077, 1.795], [5.077, 8.461, 1.795], [5.077, 1.692, 1.795], [1.692, 6.769, 2.992], [1.692, 0.0, 2.992], [1.692, 3.384, 2.992], [5.077, 6.769, 2.992], [5.077, 0.0, 2.992], [5.077, 3.384, 2.992], [3.385, 3.379, 4.178], [3.384, 6.768, 4.182], [3.383, 0.003, 4.178], [-0.002, 3.38, 4.193], [-0.001, 6.768, 4.199], [0.001, 0.002, 4.193], [3.38, 5.066, 5.366], [3.388, 8.47, 5.366], [3.384, 1.691, 5.375], [-0.0, 5.066, 5.395], [-0.001, 8.47, 5.395], [-0.001, 1.691, 5.401], [1.713, 8.465, 6.566], [5.054, 5.067, 6.566], [5.058, 1.682, 6.588], [1.709, 1.697, 6.586], [5.058, 8.482, 6.584], [1.708, 5.05, 6.584], [5.047, 6.77, 7.738], [1.72, 6.762, 7.737], [5.048, 3.378, 7.771], [1.719, 0.003, 7.769], [1.727, 3.367, 7.828], [5.041, 0.013, 7.829], [6.768, 6.764, 8.845], [6.728, 3.365, 8.932], [0.04, 0.011, 8.932], [3.382, 6.765, 8.98], [3.325, 0.032, 9.08], [3.44, 3.346, 9.082], [6.754, 5.098, 10.021], [0.008, 8.431, 10.023], [6.771, 1.689, 10.115], [3.282, 8.436, 10.218], [3.48, 5.097, 10.222], [3.381, 1.69, 10.386], [5.143, 8.339, 11.734], [1.616, 5.198, 11.736], [5.287, 5.542, 11.907], [1.481, 7.985, 11.906], [1.506, 2.399, 11.921], [5.262, 0.978, 11.915], [5.851, 3.291, 13.124], [0.919, 0.084, 13.12], [3.391, 6.765, 13.263], [0.009, 6.758, 13.984], [2.312, 3.392, 14.252], [4.457, 10.122, 14.241], [6.84, 4.134, 15.578], [2.244, 0.828, 15.493], [4.542, 7.618, 15.565], [4.532, 2.54, 15.487], [-0.067, 9.391, 15.556], [2.238, 5.895, 15.55], [0.0, 1.683, 16.77], [2.204, 8.414, 16.734], [4.577, 5.111, 16.758], [1.147, 5.097, 17.933], [3.402, 1.702, 17.887], [5.666, 8.458, 17.926], [5.679, 5.946, 19.197], [1.154, 2.564, 19.122], [3.398, 9.319, 19.071], [3.422, 4.264, 19.134], [5.649, 0.867, 19.181], [1.152, 7.635, 19.198], [5.666, 3.401, 20.403], [1.148, 0.016, 20.35], [3.424, 6.806, 20.405], [0.085, 6.846, 21.608], [2.337, 3.461, 21.525], [4.533, 0.035, 21.544], [4.539, 7.682, 22.733], [6.881, 4.298, 22.706], [2.259, 0.907, 22.648], [2.366, 5.965, 22.876], [4.546, 2.695, 22.886], [-0.01, 9.375, 22.914]]}, "structure_relaxed_in_r2scan": {"lattice_angstrom": [[6.769, 0.0, 0.0], [0.0, 10.154, 0.0], [0.31, 2.777, 37.114]], "species": ["Sb", "Sb", "Sb", "Sb", "Sb", "Sb", "Pt", "Pt", "Pt", "Pt", "Pt", "As", "As", "As", "As", "As", "As", "B", "B", "B", "B", "B", "B", "As", "As", "As", "As", "As", "As", "B", "B", "B", "B", "B", "B", "As", "As", "As", "As", "As", "As", "B", "B", "B", "B", "B", "B", "As", "As", "As", "As", "As", "As", "B", "B", "B", "B", "B", "B", "As", "As", "As", "As", "As", "As", "B", "B", "B", "B", "B", "B", "As", "As", "As", "As", "As", "As", "B", "B", "B", "B", "B", "B", "As", "As", "As", "As", "As", "As", "B", "B", "B", "B", "B", "B", "As", "As", "As", "As", "As", "As", "B", "B", "B", "B", "B", "B", "As", "As", "As", "As", "As", "As", "Pt", "Pt", "Pt", "Pt", "Pt", "Pt", "Sb", "Sb", "Sb", "Sb", "Sb", "Sb", "Pt", "Pt", "Pt", "Pt", "Pt", "Pt", "Sb", "Sb", "Sb", "Sb", "Sb", "Sb", "Pt", "Pt", "Pt", "Pt", "Pt", "Pt", "Sb", "Sb", "Sb", "Sb", "Sb", "Sb", "Pt", "Pt", "Pt", "Pt", "Pt", "Pt"], "cartesian_positions_angstrom": [[6.495, 9.105, -13.112], [4.487, 2.477, -12.98], [1.999, 5.967, -12.925], [2.836, 9.207, -12.074], [5.235, 5.709, -11.942], [1.286, 2.303, -11.883], [0.495, 10.114, -10.765], [3.24, 6.988, -10.697], [3.449, 3.118, -10.562], [0.413, 6.908, -10.604], [6.134, 3.502, -10.628], [3.378, 5.066, -9.07], [6.723, 1.649, -9.011], [0.035, 5.15, -8.994], [3.356, 1.354, -8.936], [0.032, 8.554, -8.928], [3.395, 8.705, -8.899], [5.067, 5.12, -7.844], [1.725, 5.056, -7.822], [1.66, 1.657, -7.791], [5.058, 1.612, -7.778], [5.086, 8.506, -7.754], [1.706, 8.509, -7.724], [5.082, 3.381, -6.652], [1.707, 3.371, -6.619], [5.074, 6.781, -6.603], [1.704, 6.767, -6.606], [5.089, -0.002, -6.516], [1.658, 0.015, -6.523], [3.375, 0.007, -5.359], [3.398, 3.387, -5.416], [3.387, 6.772, -5.393], [-0.007, 0.001, -5.327], [0.001, 3.378, -5.42], [0.003, 6.766, -5.402], [3.389, 1.704, -4.19], [3.389, 5.075, -4.203], [3.379, 8.46, -4.185], [-0.002, 1.706, -4.182], [-0.0, 5.072, -4.207], [0.001, 8.448, -4.179], [5.077, 8.461, -2.992], [5.077, 1.692, -2.992], [5.077, 5.077, -2.992], [1.692, 8.461, -2.992], [1.692, 1.692, -2.992], [1.692, 5.077, -2.992], [5.077, 0.0, -1.795], [5.077, 3.384, -1.795], [5.077, 6.769, -1.795], [1.692, 0.0, -1.795], [1.692, 3.384, -1.795], [1.692, 6.769, -1.795], [0.0, 6.769, -0.598], [0.0, 0.0, -0.598], [0.0, 3.384, -0.598], [3.384, 6.769, -0.598], [3.384, 0.0, -0.598], [3.384, 3.384, -0.598], [0.0, 8.461, 0.598], [0.0, 1.692, 0.598], [0.0, 5.077, 0.598], [3.384, 8.461, 0.598], [3.384, 1.692, 0.598], [3.384, 5.077, 0.598], [1.692, 5.077, 1.795], [1.692, 8.461, 1.795], [1.692, 1.692, 1.795], [5.077, 5.077, 1.795], [5.077, 8.461, 1.795], [5.077, 1.692, 1.795], [1.692, 6.769, 2.992], [1.692, 0.0, 2.992], [1.692, 3.384, 2.992], [5.077, 6.769, 2.992], [5.077, 0.0, 2.992], [5.077, 3.384, 2.992], [3.386, 3.38, 4.179], [3.385, 6.77, 4.184], [3.384, 0.003, 4.18], [-0.002, 3.381, 4.193], [0.0, 6.769, 4.199], [0.002, 0.003, 4.194], [3.381, 5.068, 5.368], [3.389, 8.47, 5.369], [3.385, 1.692, 5.376], [0.002, 5.066, 5.395], [-0.001, 8.472, 5.395], [0.001, 1.692, 5.4], [1.712, 8.467, 6.564], [5.058, 5.07, 6.563], [5.061, 1.685, 6.586], [1.709, 1.7, 6.586], [5.06, 8.481, 6.586], [1.71, 5.056, 6.585], [5.051, 6.771, 7.74], [1.719, 6.765, 7.741], [5.055, 3.378, 7.762], [1.716, 0.007, 7.76], [1.731, 3.372, 7.827], [5.04, 0.013, 7.826], [6.769, 6.769, 8.866], [6.734, 3.377, 8.937], [0.038, 0.009, 8.934], [3.386, 6.77, 8.977], [3.323, 0.027, 9.076], [3.448, 3.355, 9.078], [6.772, 5.105, 10.048], [0.001, 8.435, 10.043], [6.772, 1.693, 10.11], [3.289, 8.434, 10.206], [3.481, 5.105, 10.206], [3.385, 1.69, 10.385], [5.131, 8.405, 11.741], [1.644, 5.118, 11.747], [5.284, 5.525, 11.924], [1.481, 7.999, 11.921], [1.501, 2.323, 11.933], [5.277, 1.052, 11.931], [5.836, 3.31, 13.214], [0.941, 0.061, 13.205], [3.388, 6.77, 13.278], [0.002, 6.781, 13.96], [2.311, 3.437, 14.234], [4.453, 10.083, 14.226], [6.872, 4.08, 15.642], [2.247, 0.822, 15.518], [4.562, 7.594, 15.57], [4.517, 2.524, 15.504], [-0.1, 9.406, 15.612], [2.2, 5.91, 15.552], [-0.018, 1.66, 16.808], [2.192, 8.415, 16.752], [4.598, 5.115, 16.78], [1.148, 5.118, 17.942], [3.392, 1.707, 17.878], [5.639, 8.436, 17.946], [5.686, 5.94, 19.261], [1.137, 2.59, 19.1], [3.369, 9.348, 19.045], [3.427, 4.26, 19.113], [5.638, 0.852, 19.202], [1.14, 7.642, 19.223], [5.654, 3.391, 20.412], [1.15, 0.042, 20.37], [3.413, 6.808, 20.423], [0.099, 6.861, 21.63], [2.339, 3.438, 21.49], [4.505, -0.002, 21.529], [4.495, 7.673, 22.743], [6.883, 4.283, 22.668], [2.27, 0.944, 22.636], [2.406, 5.878, 22.826], [4.566, 2.702, 22.882], [-0.019, 9.357, 22.863]]}}, {"contact_face": "(0001)", "contact_strains_percent": [-2.8, -6.5], "area_angstrom2": 68.7, "formula": "As54B48Pt26Sb20", "electron_barrier_eV": 1.33, "hole_barrier_eV": 0.43, "interface_energy_J_per_m2": 0.33, "rough_electron_barriers_at_the_semiconductors_upper_and_lower_faces_from_the_field_in_its_middle_eV": [1.24, 1.42], "k_mesh": [4, 4, 1], "largest_force_eV_per_angstrom": 0.032, "relaxation_settled": true, "thickest_mixed_layer_angstrom": 0.0, "contact_atoms": 46, "contact_atoms_over_3.6_angstrom_from_the_semiconductors": 29, "structure_from_the_learned_potential": {"lattice_angstrom": [[-6.769, 0.0, 0.0], [-3.384, -10.154, 0.0], [-4.096, -4.224, 34.554]], "species": ["Pt", "Pt", "Pt", "Pt", "Pt", "Sb", "Sb", "Sb", "Sb", "Sb", "Pt", "Pt", "Pt", "Pt", "Pt", "As", "As", "As", "As", "As", "As", "B", "B", "B", "B", "B", "B", "As", "As", "As", "As", "As", "As", "B", "B", "B", "B", "B", "B", "As", "As", "As", "As", "As", "As", "B", "B", "B", "B", "B", "B", "As", "As", "As", "As", "As", "As", "B", "B", "B", "B", "B", "B", "As", "As", "As", "As", "As", "As", "B", "B", "B", "B", "B", "B", "As", "As", "As", "As", "As", "As", "B", "B", "B", "B", "B", "B", "As", "As", "As", "As", "As", "As", "B", "B", "B", "B", "B", "B", "As", "As", "As", "As", "As", "As", "B", "B", "B", "B", "B", "B", "As", "As", "As", "As", "As", "As", "Pt", "Pt", "Pt", "Pt", "Pt", "Pt", "Sb", "Sb", "Sb", "Sb", "Sb", "Pt", "Pt", "Pt", "Pt", "Pt", "Sb", "Sb", "Sb", "Sb", "Sb", "Pt", "Pt", "Pt", "Pt", "Pt", "Sb", "Sb", "Sb", "Sb", "Sb"], "cartesian_positions_angstrom": [[-7.239, -3.542, -13.711], [-3.876, -9.673, -13.676], [-3.917, -1.514, -13.713], [-3.871, -5.586, -13.663], [-7.227, -7.63, -13.491], [-4.862, -3.526, -12.274], [-8.305, -9.688, -12.22], [-4.835, -7.618, -12.185], [-8.42, -5.384, -12.19], [-1.671, -1.55, -12.172], [-6.999, -3.384, -10.773], [-3.712, -9.678, -10.743], [-6.954, -7.017, -10.728], [-2.93, -3.674, -10.512], [-6.421, -10.022, -10.458], [-6.772, -1.554, -9.134], [-6.783, -5.175, -9.062], [-3.361, -1.767, -9.025], [-3.388, -5.45, -8.927], [-3.389, -8.15, -8.886], [-6.769, -8.393, -8.787], [-5.094, -1.671, -7.886], [-5.096, -5.15, -7.808], [-1.662, -1.669, -7.842], [-8.452, -5.157, -7.782], [-8.491, -8.424, -7.693], [-5.052, -8.387, -7.673], [-5.086, -3.388, -6.678], [-1.681, -3.391, -6.652], [-5.092, -0.019, -6.605], [-5.058, -10.156, -6.592], [-8.445, -6.759, -6.494], [-5.094, -6.737, -6.489], [-6.771, -6.765, -5.313], [-6.768, -3.393, -5.427], [-3.384, -6.748, -5.335], [-3.386, -3.377, -5.443], [-3.384, -0.002, -5.404], [-6.768, -0.015, -5.383], [-6.769, -5.059, -4.177], [-6.768, -1.706, -4.198], [-3.384, -5.049, -4.187], [-3.385, -1.696, -4.21], [-6.769, -8.475, -4.176], [-3.383, -8.466, -4.183], [-5.077, -8.461, -2.992], [-5.077, -5.077, -2.992], [-8.461, -8.461, -2.992], [-8.461, -5.077, -2.992], [-1.692, -1.692, -2.992], [-5.077, -1.692, -2.992], [-5.077, -6.769, -1.795], [-5.077, -3.384, -1.795], [-8.461, -6.769, -1.795], [-1.692, -3.384, -1.795], [-5.077, -10.154, -1.795], [-8.461, -10.154, -1.795], [-6.769, 0.0, -0.598], [-3.384, -6.769, -0.598], [-3.384, 0.0, -0.598], [-6.769, -6.769, -0.598], [-6.769, -3.384, -0.598], [-3.384, -3.384, -0.598], [-3.384, -8.461, 0.598], [-3.384, -5.077, 0.598], [-6.769, -8.461, 0.598], [-6.769, -5.077, 0.598], [-6.769, -1.692, 0.598], [-3.384, -1.692, 0.598], [-5.077, -1.692, 1.795], [-8.461, -8.461, 1.795], [-1.692, -1.692, 1.795], [-5.077, -8.461, 1.795], [-5.077, -5.077, 1.795], [-8.461, -5.077, 1.795], [-5.077, 0.0, 2.992], [-8.461, -6.769, 2.992], [-1.692, 0.0, 2.992], [-5.077, -6.769, 2.992], [-5.077, -3.384, 2.992], [-1.692, -3.384, 2.992], [-3.387, -3.387, 4.182], [-3.387, -0.0, 4.183], [-6.768, -3.378, 4.191], [-6.768, -0.009, 4.191], [-3.385, -6.778, 4.188], [-6.77, -6.763, 4.188], [-3.394, -1.694, 5.374], [-6.771, -8.459, 5.374], [-6.763, -1.694, 5.406], [-3.382, -8.476, 5.385], [-3.386, -5.081, 5.374], [-6.767, -5.064, 5.385], [-1.718, -1.696, 6.567], [-5.083, -8.456, 6.568], [-8.468, -5.086, 6.568], [-8.455, -8.483, 6.579], [-5.07, -5.06, 6.578], [-5.056, -1.696, 6.615], [-5.118, -10.152, 7.752], [-8.451, -6.793, 7.751], [-1.734, -3.391, 7.756], [-5.066, -6.749, 7.752], [-5.046, -0.001, 7.829], [-5.046, -3.39, 7.833], [-0.05, -0.007, 8.902], [-6.82, -3.386, 8.907], [-6.756, -6.796, 8.936], [-3.37, -6.751, 8.938], [-6.723, -10.152, 9.084], [-3.339, -3.393, 9.09], [-6.854, -1.694, 10.036], [-6.818, -5.089, 10.031], [-3.433, -8.46, 10.029], [-6.66, -8.412, 10.266], [-3.274, -5.134, 10.272], [-3.3, -1.692, 10.34], [-8.577, -8.311, 11.727], [-5.195, -5.243, 11.73], [-5.269, -1.673, 11.784], [-4.824, -8.189, 11.998], [-8.203, -5.361, 12.008], [-1.439, -1.684, 12.06], [-6.648, -3.612, 13.39], [-3.265, -9.908, 13.41], [-6.898, -7.817, 13.681], [-3.514, -5.69, 13.69], [-3.559, -1.679, 13.775], [-7.87, -5.666, 14.908], [-4.489, -7.845, 14.9], [-1.133, -1.682, 14.934], [-4.547, -3.716, 15.171], [-7.922, -9.793, 15.17], [-5.658, -5.777, 16.493], [-2.23, -3.682, 16.486], [-5.714, -1.679, 16.574], [-5.611, -9.825, 16.499], [-9.059, -7.75, 16.478], [-4.557, -7.793, 17.933], [-7.957, -5.743, 17.893], [-4.57, -3.695, 18.018], [-1.223, -1.681, 18.014], [-7.964, -9.82, 18.008], [-3.47, -5.747, 19.365], [-6.887, -3.69, 19.433], [-3.448, -1.689, 19.495], [-3.49, -9.823, 19.459], [-6.865, -7.768, 19.37]]}, "structure_relaxed_in_r2scan": {"lattice_angstrom": [[-6.769, 0.0, 0.0], [-3.384, -10.154, 0.0], [-4.15, -4.214, 34.641]], "species": ["Pt", "Pt", "Pt", "Pt", "Pt", "Sb", "Sb", "Sb", "Sb", "Sb", "Pt", "Pt", "Pt", "Pt", "Pt", "As", "As", "As", "As", "As", "As", "B", "B", "B", "B", "B", "B", "As", "As", "As", "As", "As", "As", "B", "B", "B", "B", "B", "B", "As", "As", "As", "As", "As", "As", "B", "B", "B", "B", "B", "B", "As", "As", "As", "As", "As", "As", "B", "B", "B", "B", "B", "B", "As", "As", "As", "As", "As", "As", "B", "B", "B", "B", "B", "B", "As", "As", "As", "As", "As", "As", "B", "B", "B", "B", "B", "B", "As", "As", "As", "As", "As", "As", "B", "B", "B", "B", "B", "B", "As", "As", "As", "As", "As", "As", "B", "B", "B", "B", "B", "B", "As", "As", "As", "As", "As", "As", "Pt", "Pt", "Pt", "Pt", "Pt", "Pt", "Sb", "Sb", "Sb", "Sb", "Sb", "Pt", "Pt", "Pt", "Pt", "Pt", "Sb", "Sb", "Sb", "Sb", "Sb", "Pt", "Pt", "Pt", "Pt", "Pt", "Sb", "Sb", "Sb", "Sb", "Sb"], "cartesian_positions_angstrom": [[-7.243, -3.563, -13.662], [-3.866, -9.69, -13.668], [-3.864, -1.559, -13.796], [-3.792, -5.637, -13.72], [-7.174, -7.716, -13.539], [-4.787, -3.562, -12.313], [-8.228, -9.751, -12.242], [-4.787, -7.624, -12.162], [-8.463, -5.385, -12.118], [-1.735, -1.563, -12.114], [-6.923, -3.377, -10.796], [-3.629, -9.765, -10.77], [-6.953, -7.009, -10.753], [-2.888, -3.627, -10.492], [-6.383, -10.018, -10.427], [-6.762, -1.573, -9.125], [-6.786, -5.172, -9.071], [-3.374, -1.746, -8.987], [-3.418, -5.43, -8.935], [-3.389, -8.163, -8.92], [-6.79, -8.386, -8.782], [-5.094, -1.671, -7.864], [-5.107, -5.143, -7.804], [-1.661, -1.673, -7.842], [-8.468, -5.147, -7.804], [-8.505, -8.418, -7.7], [-5.053, -8.392, -7.698], [-5.096, -3.392, -6.661], [-1.684, -3.396, -6.652], [-5.096, -0.009, -6.597], [-5.057, -10.15, -6.598], [-8.451, -6.755, -6.505], [-5.098, -6.744, -6.499], [-6.775, -6.77, -5.322], [-6.773, -3.394, -5.422], [-3.388, -6.745, -5.341], [-3.389, -3.382, -5.44], [-3.384, -0.003, -5.406], [-6.771, -0.006, -5.381], [-6.77, -5.064, -4.18], [-6.77, -1.702, -4.201], [-3.385, -5.053, -4.188], [-3.386, -1.697, -4.212], [-6.769, -8.476, -4.18], [-3.384, -8.462, -4.184], [-5.077, -8.461, -2.992], [-5.077, -5.077, -2.992], [-8.461, -8.461, -2.992], [-8.461, -5.077, -2.992], [-1.692, -1.692, -2.992], [-5.077, -1.692, -2.992], [-5.077, -6.769, -1.795], [-5.077, -3.384, -1.795], [-8.461, -6.769, -1.795], [-1.692, -3.384, -1.795], [-5.077, -10.154, -1.795], [-8.461, -10.154, -1.795], [-6.769, 0.0, -0.598], [-3.384, -6.769, -0.598], [-3.384, 0.0, -0.598], [-6.769, -6.769, -0.598], [-6.769, -3.384, -0.598], [-3.384, -3.384, -0.598], [-3.384, -8.461, 0.598], [-3.384, -5.077, 0.598], [-6.769, -8.461, 0.598], [-6.769, -5.077, 0.598], [-6.769, -1.692, 0.598], [-3.384, -1.692, 0.598], [-5.077, -1.692, 1.795], [-8.461, -8.461, 1.795], [-1.692, -1.692, 1.795], [-5.077, -8.461, 1.795], [-5.077, -5.077, 1.795], [-8.461, -5.077, 1.795], [-5.077, 0.0, 2.992], [-8.461, -6.769, 2.992], [-1.692, 0.0, 2.992], [-5.077, -6.769, 2.992], [-5.077, -3.384, 2.992], [-1.692, -3.384, 2.992], [-3.386, -3.386, 4.185], [-3.386, 0.002, 4.185], [-6.766, -3.378, 4.192], [-6.766, -0.006, 4.192], [-3.384, -6.776, 4.189], [-6.768, -6.763, 4.189], [-3.391, -1.692, 5.376], [-6.768, -8.458, 5.378], [-6.764, -1.691, 5.404], [-3.381, -8.474, 5.387], [-3.384, -5.081, 5.376], [-6.766, -5.064, 5.384], [-1.713, -1.692, 6.567], [-5.079, -8.454, 6.572], [-8.464, -5.084, 6.569], [-8.452, -8.479, 6.581], [-5.069, -5.058, 6.578], [-5.056, -1.692, 6.614], [-5.112, -10.153, 7.755], [-8.449, -6.789, 7.754], [-1.726, -3.387, 7.75], [-5.066, -6.746, 7.753], [-5.045, 0.002, 7.825], [-5.043, -3.387, 7.823], [-0.046, -0.001, 8.922], [-6.813, -3.391, 8.916], [-6.753, -6.798, 8.944], [-3.37, -6.74, 8.94], [-6.724, -10.148, 9.079], [-3.335, -3.384, 9.074], [-6.848, -1.7, 10.047], [-6.823, -5.093, 10.045], [-3.446, -8.446, 10.038], [-6.672, -8.418, 10.262], [-3.28, -5.113, 10.255], [-3.311, -1.69, 10.316], [-8.592, -8.267, 11.721], [-5.187, -5.203, 11.725], [-5.266, -1.72, 11.789], [-4.858, -8.196, 11.994], [-8.241, -5.308, 12.007], [-1.463, -1.712, 12.028], [-6.646, -3.618, 13.405], [-3.234, -9.913, 13.366], [-6.934, -7.821, 13.693], [-3.528, -5.674, 13.712], [-3.577, -1.677, 13.779], [-7.863, -5.634, 14.928], [-4.485, -7.869, 14.861], [-1.127, -1.645, 14.911], [-4.554, -3.695, 15.183], [-7.934, -9.793, 15.18], [-5.665, -5.778, 16.517], [-2.234, -3.672, 16.502], [-5.723, -1.674, 16.584], [-5.614, -9.806, 16.527], [-9.098, -7.759, 16.487], [-4.571, -7.778, 17.971], [-8.02, -5.76, 17.904], [-4.582, -3.698, 18.054], [-1.226, -1.679, 18.023], [-8.016, -9.833, 18.03], [-3.519, -5.772, 19.47], [-6.892, -3.717, 19.467], [-3.452, -1.721, 19.539], [-3.528, -9.833, 19.562], [-6.875, -7.805, 19.417]]}}], "notes_on_the_results": {"notes": ["in cells 1 and 2 the two interfaces together are rich in the semiconductor's anions, as the search could choose among a face's endings and add atoms; a real contact with fewer to draw on could have another barrier", "the search could add or remove atoms at the chemical potentials given, as if from a reservoir, and the interface energy includes what that gained; had the two crystals been their only source, with pure elements left over, the same cells would give 0.83 J/m², or less if those elements reacted in turn"]}, "run_times": ["structure search with the learned potential PET-MAD, 2 runs (148 to 155 atoms): 820 to 821 s each on 16 vCPUs (AMD EPYC, Intel Xeon).", "r²SCAN relaxation in our DFT code, 2 runs (148 to 155 atoms): 149 to 183 s each on 16 vCPUs (AMD EPYC, Intel Xeon).", "r²SCAN single point in our DFT code (155 atoms): 4,622 s on 16 vCPUs (Intel Xeon).", "r²SCAN single point in our DFT code (148 atoms): 185 s on 16 vCPUs (AMD EPYC)."]}